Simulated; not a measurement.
{"formula": "K2NiFe(CN)6", "space_group": "Fm-3m", "property": "lattice thermal conductivity", "of": {"temperature_K": 300}, "method": {"name": "harmonic phonons by finite displacements in r²SCAN", "program": "Our DFT code for the forces and phonopy 4.13 for the interpolation, with our own scripts for the force constants and sums", "known_error": "In our tests of r²SCAN, 11 of 136 crystals with a measured structure had an imaginary mode, and in 7 crystals whose lowest mode was at 20i to 73i cm⁻¹, VASP's lay within 9 cm⁻¹ of it."}, "notes": ["The remaining notes are on the crystal's structure and ground state.", "r²SCAN can choose the wrong magnetic order, or give one to a crystal that really has none."], "caution": "Some of these results are doubtful; see the notes after them.", "structure": {"cell": {"a": 10.159}, "sites": [["K", "8c", 0.25, 0.25, 0.25], ["Ni", "4a", 0, 0, 0], ["Fe", "4b", 0.5, 0.5, 0.5], ["C", "24e", 0.3156, 0, 0], ["N", "24e", 0.2007, 0, 0]], "relaxed_in": "r²SCAN", "starting_structure": "a calculated one from the Materials Project"}, "values": {"conductivity_W_per_m_K": null}, "ground_state": {"method": "r²SCAN", "program": "our DFT code", "energy_above_hull_meV_per_atom": 87, "magnetic_order": "ferromagnetic", "kind_of_order_is_decided_in_this_method": false}, "notes_on_the_results": {"notes": ["No conductivity was calculated, since the Boltzmann equation needs every phonon to be real.", "There are imaginary modes at 3 of the 3 wavevectors that were calculated. The lowest calculated mode is 71i cm⁻¹ at X. It has 75% of its kinetic energy on N and 25% on C, and moves the atoms mostly across the wavevector. N moves furthest. So the crystal would distort at 0 K, unless zero-point motion prevents it. Heat can make such a structure stable, which harmonic phonons can't show.", "The remaining notes are on the crystal's structure and ground state.", "The magnetic order is undecided, since the lowest states are too close to rank with confidence. The spins lie 7.2 Å or more apart and hardly couple, so they would be paramagnetic at all but the lowest temperatures.", "The gap depends on the order: in r²SCAN and on the same k-points, another state, with opposed spins and no net moment, has a gap that is 0.09 eV wider.", "Without a U, the gap in r²SCAN of a compound with moments on an open d shell can be several times too narrow."]}, "run_times": {"this_property": ["Our DFT code, r²SCAN single point (16 atoms, 4×4×4 k-mesh, spin-polarised): 15 s on 4 vCPUs (AMD EPYC).", "Our DFT code, r²SCAN single point, 18 runs (spin-polarised): from 13 s (16 atoms, 4×4×4 k-mesh) to 34 s (32 atoms, 32 k-points) on 16 vCPUs (AMD EPYC), summing to 7.0 min.", "Our DFT code, PBEsol+U single point (16 atoms, 4×4×4 k-mesh, spin-polarised): 13 s on 4 vCPUs (AMD EPYC).", "Our DFT code, PBEsol+U relaxation (16 atoms, 4×4×4 k-mesh, spin-polarised, 6 steps): 17 s on 4 vCPUs (AMD EPYC).", "Our DFT code, PBEsol+U relaxation (16 atoms, 5×5×5 k-mesh, spin-polarised, 2 steps): 6 s on 16 vCPUs (AMD EPYC).", "Our DFT code, PBEsol+U single point with band energies, 2 runs (16 atoms, 5×5×5 k-mesh, spin-polarised): 10 s (bands at 3 k-points) and 12 s (bands at 22 k-points) on 4 vCPUs (AMD EPYC).", "Our DFT code, PBEsol+U DFPT permittivity and Born charges with their ground state (16 atoms, 4×4×4 k-mesh, further k-points of its own for the field's response, spin-polarised): 25 s on 16 vCPUs (AMD EPYC).", "phonopy, phonon spectrum and thermal properties from given force constants (16 atoms): 4 s on 4 vCPUs (AMD EPYC).", "phonopy, phonon density of states from given force constants (16 atoms): 3 s on 4 vCPUs (AMD EPYC).", "Together these used 2.1 vCPU-hours."]}}